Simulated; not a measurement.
{"formula": "ZnGeAs2", "space_group": "I-42d", "property": "the elastic constants, and the bulk, shear and Young's moduli", "method": {"name": "small strains, starting from the crystal as relaxed in optB86b-vdW", "program": "VASP 6.6.1", "run_in": "optB86b-vdW", "as_run": ["VASP strained the relaxed crystal, in optB86b-vdW."], "in_general": "The cell is strained slightly along each independent direction, its atoms are relaxed, and the elastic constants are read from the stresses, in the ground state's own method and magnetic order. The moduli are Hill's means for a dense polycrystal at 0 K. They say how a perfect crystal gives at first, and nothing of when it yields or breaks. Our DFT code, VASP or ABINIT gives the forces and stresses, and our own scripts fit the constants to them. Outside our DFT code they also relax the atoms, and they correct VASP's stress for its cutoff."}, "notes": ["VASP strained the relaxed crystal, in optB86b-vdW."], "structure": {"cell": {"a": 5.7, "c": 11.265}, "sites": [["Zn", "4a", 0, 0, 0], ["Ge", "4b", 0, 0, 0.5], ["As", "8d", 0.2493, 0.25, 0.125]], "relaxed_in": "optB86b-vdW", "starting_structure": "a measured one from the Crystallography Open Database"}, "values": {"bulk_modulus_in_GPa": 63, "shear_modulus_in_GPa": 38, "Young's_modulus_in_GPa": 95}, "notes_on_the_results": {"notes": ["Elastic constants in GPa (atoms relaxed under strains of about 2%, x along a and y in the plane of a and b): C₁₁ = 97.5, C₁₂ = 45.7, C₁₃ = 46.4, C₃₃ = 97.1, C₄₄ = 49.9, C₆₆ = 49.0.", "A polycrystal, by Hill's mean: bulk modulus 63.2 GPa, shear modulus 38.0 GPa, Young's modulus 95.1 GPa, Poisson's ratio 0.25."]}, "run_times": {"this_calculation": ["The learned potential PET-OMat, finite-difference Hessian to precondition DFT's relaxation, 4 runs (8 atoms): 9 to 11 s each on 4 vCPUs (Intel Xeon), summing to 39 s.", "VASP, optB86b-vdW relaxation in a fixed cell for the elastic constants, 4 runs (8 atoms, 12×12×12 k-mesh, 3 steps): 9.4 to 43 min each on 16 vCPUs (AMD EPYC), summing to 1.8 h.", "Together these used 29 vCPU-hours."]}}